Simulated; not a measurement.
{"formula": "SmZnGa", "space_group": "P6_3/mmc", "property": "Bader charges", "method": {"name": "r²SCAN, with Bader's analysis of the density", "program": "our DFT code", "known_error": "In our tests on ten compounds of lanthanides with 4f in the core, our DFT code's charge on the lanthanide was 0.03 to 0.08 e higher than VASP's, and no other element's differed by more."}, "notes": ["A Bader charge is not an oxidation state: in a salt it's usually smaller, and in an alloy it also counts how the atoms share the space.", "Our own script averages the atoms' charges, and gives any maximum of the density on a bond between two like atoms of a non-metal or metalloid to those atoms.", "Electrons between the atoms, as in an electride, count as an atom's unless the density has a maximum there.", "The remaining notes are on the crystal's structure and ground state.", "A real form can lie above another if it is made at high pressure or temperature. DFT can also misrank two forms, as r²SCAN puts rutile above anatase, and hcp Co above bcc.", "Sm is calculated as trivalent, with its 4f electrons held in the core, so their moment and levels are left out. Its PAW file is pslibrary's, regenerated with an added f projector that was set by agreement with VASP."], "caution": "The crystal's structure or ground state is in some doubt; see the notes after the results.", "values": {"mean_charges_e": {"Sm": 1.45, "Zn": -0.49, "Ga": -0.97}, "mean_basin_volumes_Å3": {"Sm": 19.9, "Zn": 19.4, "Ga": 23.9}}, "structure": {"cell": {"a": 4.395, "c": 7.563}, "sites": [["Sm", "2a", 0, 0, 0], ["Zn", "2c", "1/3", "2/3", 0.25], ["Ga", "2d", "1/3", "2/3", 0.75]], "relaxed_in": "r²SCAN", "starting_structure": "a calculated one from the Materials Project"}, "ground_state": {"method": "r²SCAN", "program": "our DFT code", "energy_above_hull_meV_per_atom": 23, "magnetic_order_without_4f_moments": "none"}, "notes_on_the_results": {"notes": ["The remaining notes are on the crystal's structure and ground state.", "The crystal lies 23 meV per atom above another structure of this formula, one built by analogy with a form of ErZnGa, in space group P6_3mc."]}, "run_times": {"this_property": ["Our DFT code, r²SCAN single point with Bader charges (6 atoms, 847 k-points): 17 s on 4 vCPUs (AMD EPYC)."]}}